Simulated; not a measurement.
{"title": "The resistivity that dilute B adds to CuAl2", "method": "Plane-wave PAW DFT in our DFT code, at 570 eV with a Fermi–Dirac smearing of 0.1 eV. In a small cell of 96 sites, r²SCAN relaxed each defect from one or more shaken starts with no symmetry, and the lowest end was searched for lower electronic and magnetic states in each functional but LAK, which is run without spin, and only where r²SCAN finds no moment. A moment that gains under 0.01 eV is dropped. That form, and up to two within 0.2 eV of it, were then relaxed with their symmetry held in a large cell of 192 sites at the crystal's own lattice, which chose between them. The resistivity is that of a lone defect in the infinite metal, to all orders in the large cell's self-consistent potential (on 3×3×3 k-points), and is averaged over its equivalent sites and orientations. One at.% is one defect for each 100 of the crystal's atoms. PBEsol, RPBE and LAK take the same structure, scaled to their own volume of the crystal. It's the cold, dilute limit, with no phonons, clusters or Kondo effect, and with no spin–orbit coupling unless that is named.", "our tests": "In our r²SCAN tests on about ten symmetric defects in six good metals, a denser mesh or a smearing of 0.04 eV changed the resistivity by at most 2%, and a cell of half the size by at most 4% (or 5% for one very weak scatterer). On 28 impurities' places, about twice as many fresh starts of the same kinds found nothing lower by more than about 0.01 eV, but other kinds of start often did. The functionals' spread is no bound on the error. Every guest between the sites also had a separate search, which began with it in a host atom's place. That found a lower form for about one in twelve, all in compounds, and their records give that form or tell of it. About half of all the guests between the sites also had a wider search in VASP, which led to a form lower than ours for about 4% of them, so some of the rest probably have one too. Where H, B, C, N, O, F, P, S, Cl or Ar stands for a host atom, it was also searched from farther off that site. That found a lower form or pair at about one site in five, as their records say. Other guests had that search only in a few roomy hosts. About 600 of the searched sites also had a wider search in VASP, which led to a still lower form or pair at about 4% of them, so some of the rest probably have one too.", "lab check": "This method passed its lab check on elemental metals. The main method differed from the measured residual resistivities of 67 solutes and vacancies, in 12 elemental metals, by 30% on average, where our limit for passing is 35%. The 6 vacancies were off by a factor of 1.6 on average (5 too high), and the 12 solutes in cobalt by a factor of 1.6 on average (11 too low). The worst was a magnetic solute, too low by a factor of 4.9 in r²SCAN, but within a quarter in three other functionals. The main method differed from 6 less certain values, among them Ru's only two, by a factor of 2.3 on average. We found no measurement for Rh, Ir or a compound.", "host": {"formula": "CuAl2", "structure": "θ phase", "space group": "I4/mcm (140)", "a, b and c in r²SCAN, Å": [6.001, 6.001, 4.8]}, "defects": [{"defect": "B between the sites", "the added resistivity in the dilute limit, in µΩ·cm per at.%, as a mean over directions": {"r²SCAN": 6.3, "PBEsol": 5.68, "RPBE": 5.42, "LAK": 6.42}, "the methods' range, as % of their mean": 17, "that resistivity along each axis, in r²SCAN": {"a": 6.11, "c": 6.67}, "that resistivity from the small cell, in r²SCAN": {"relaxed": 6.31}, "the relaxed defect, in r²SCAN": {"nearest atoms' distances from it, Å (and those of their sites in the perfect crystal)": ["1 Al at 2.01 (1.43)", "2 Al at 2.11 (1.90)", "1 Al at 2.32 (2.51)", "2 Cu at 2.33 (2.51)", "1 Al at 2.38 (2.37)"], "largest move of a host atom, Å": 0.58, "swelling of the crystal at a fixed number of sites, Å³, from the stress": 8.4}, "search": {"starts": 7, "of which ended in this form": 4, "next lowest ends, in r²SCAN": [{"eV higher, in the small cell": 0.26, "nearest atoms": {"Al": 5, "Cu": 4}, "shortest distance, Å": 2.07}]}}, {"defect": "B on the Cu site", "the added resistivity in the dilute limit, in µΩ·cm per at.%, as a mean over directions": {"r²SCAN": 3.1, "PBEsol": 2.81, "RPBE": 2.61, "LAK": 3.2}, "the methods' range, as % of their mean": 20, "that resistivity along each axis, in r²SCAN": {"a": 3.29, "c": 2.74}, "that resistivity from the small cell, in r²SCAN": {"relaxed": 3.04, "with the host's atoms left on their sites": 2.51}, "the relaxed defect, in r²SCAN": {"nearest atoms' distances from it, Å (and those of their sites in the perfect crystal)": ["2 Cu at 2.27 (2.40)", "8 Al at 2.51 (2.56)"], "largest move of a host atom, Å": 0.13, "swelling of the crystal at a fixed number of sites, Å³, from the stress": -7.9, "Bader charge, e": -2.16, "host atoms' median Bader charges, e": {"Cu": -2.09, "Al": 1.05}}, "search": {"starts": 6, "of which ended in this form": 5, "next lowest ends, in r²SCAN": [{"eV higher, in the small cell": 1.2, "nearest atoms": {"Al": 6, "Cu": 1}, "shortest distance, Å": 2.02}]}}, {"defect": "B bound to a vacancy on the Al site", "the added resistivity in the dilute limit, in µΩ·cm per at.%, as a mean over directions": {"r²SCAN": 7.05, "PBEsol": 6.26, "RPBE": 6.01, "LAK": 7.28}, "the methods' range, as % of their mean": 19, "that resistivity along each axis, in r²SCAN": {"a": 7.34, "c": 6.46}, "that resistivity from the small cell, in r²SCAN": {"relaxed": 7.03, "with the host's atoms left on their sites": 6.75}, "the relaxed defect, in r²SCAN": {"nearest atoms' distances from it, Å (and those of their sites in the perfect crystal)": ["2 Al at 2.20 (2.13)", "4 Cu at 2.36 (2.48)", "2 Al at 2.40 (2.42)"], "largest move of a host atom, Å": 0.14, "distance from the site's middle, Å": 1.25, "swelling of the crystal at a fixed number of sites, Å³, from the stress": -4.4, "Bader charge, e": -2.04, "host atoms' median Bader charges, e": {"Cu": -2.1, "Al": 1.05}}, "search": {"starts": 6, "of which ended in this form": 2, "next lowest ends, in r²SCAN": [{"eV higher, in the large cell": 0.15, "nearest atoms": {"Al": 4, "Cu": 2}, "shortest distance, Å": 2.21}, {"eV higher, in the small cell": 0.34, "nearest atoms": {"Cu": 3, "Al": 4}, "shortest distance, Å": 1.99}, {"eV higher, in the small cell": 0.53, "nearest atoms": {"Cu": 2, "Al": 4}, "shortest distance, Å": 2.11}]}}], "where it sits": {"about": "Each place's energy over the lowest one's, in eV, with any host atom that it replaces returned to the crystal. Vibrations are left out, and this doesn't say how much dissolves. The energies depend on the host's chemical potentials, and are given at the two outer bounds, where one of its own point defects costs nothing. A compound that forms a second phase first can stop an eV or more short of either. A functional is left out if those defects lack it, or if in it they would form by themselves. A place that is lowest at both bounds is lowest at any composition, and otherwise these don't settle it.", "at the bound that is rich in Cu": {"between the sites": {"r²SCAN": 0.0, "PBEsol": 0.0, "RPBE": 0.0}, "on the Cu site": {"r²SCAN": 0.69, "PBEsol": 0.61, "RPBE": 0.72}, "bound to a vacancy on the Al site": {"r²SCAN": 0.45, "PBEsol": 0.52, "RPBE": 0.59}}, "at the bound that is rich in Al": {"between the sites": {"r²SCAN": 0.2, "PBEsol": 0.28, "RPBE": 0.03}, "on the Cu site": {"r²SCAN": 0.0, "PBEsol": 0.0, "RPBE": 0.0}, "bound to a vacancy on the Al site": {"r²SCAN": 1.1, "PBEsol": 1.24, "RPBE": 1.0}}, "halfway between those": {"between the sites": {"r²SCAN": 0.0, "PBEsol": 0.0, "RPBE": 0.0}, "on the Cu site": {"r²SCAN": 0.24, "PBEsol": 0.17, "RPBE": 0.35}, "bound to a vacancy on the Al site": {"r²SCAN": 0.67, "PBEsol": 0.74, "RPBE": 0.78}}}, "series": ["The resistivity of B between the sites in conductors for wiring", "The resistivity of foreign atoms between the sites of CuAl2", "The resistivity of B in place of an atom in conductors for wiring", "The resistivity of foreign atoms on the Cu site of CuAl2", "The resistivity of foreign atoms on the Al site of CuAl2"], "structures, in r²SCAN": {"crystal": {"primitive vectors, Å": [[0.0, 0.0, -4.8004], [3.0007, -3.0007, -2.4002], [-3.0007, -3.0007, 2.4002]], "atoms, Å": ["Cu 0 0 -1.2001", "Cu 0 0 -3.6003", "Al 0.9557 -2.045 -2.4002", "Al -0.9557 -3.9564 -2.4002", "Al -0.9557 -2.045 0", "Al 0.9557 -3.9564 -4.8004"], "supercell, in primitive vectors": [[4, -2, 2], [2, -2, -2], [0, 2, -2]]}, "B between the sites": {"place in the crystal, Å": [-0.555, -3.556, 1.085], "nearest atoms, from there": ["B 0 0 0", "Al -0.502 -0.502 1.88", "Al -0.429 1.63 -1.267", "Al 1.63 -0.429 -1.267", "Al 1.39 1.39 1.225", "Cu 0.531 -2.269 0.144", "Cu -2.269 0.531 0.144", "Al -1.476 -1.476 -1.143", "Al -1.528 2.641 1.345", "Al 2.641 -1.528 1.345", "Cu 0.569 -2.457 -2.325", "Cu -2.457 0.569 -2.325", "Cu 0.562 3.553 0.096", "Cu 3.553 0.562 0.096", "Al -0.41 -0.41 -3.566", "Cu 0.57 -2.521 2.592", "Cu -2.521 0.57 2.592", "Al 2.626 2.626 -1.091", "Al -3.402 -1.483 1.356", "Al -1.483 -3.402 1.356", "Al 1.526 -0.428 3.783", "Al -0.428 1.526 3.783", "Al 1.515 1.515 -3.541", "Cu 0.577 3.58 -2.317", "Cu 3.58 0.577 -2.317", "Cu 0.552 3.501 2.488", "Cu 3.501 0.552 2.488"]}, "B on the Cu site": {"place in the crystal, Å": [0.0, 0.0, -1.2], "nearest atoms, from there": ["B 0 0 0", "Cu 0 0 -2.271", "Cu 0 0 2.271", "Al 0.943 -2.021 -1.161", "Al -0.943 -2.021 1.161", "Al 0.943 2.021 1.161", "Al 2.021 -0.943 1.161", "Al 2.021 0.943 -1.161", "Al -0.943 2.021 -1.161", "Al -2.021 0.943 1.161", "Al -2.021 -0.943 -1.161", "Al -0.952 -2.031 -3.562", "Al -2.031 0.952 -3.562", "Al -0.952 2.031 3.562", "Al -2.031 -0.952 3.562", "Al 2.031 0.952 3.562", "Al 0.952 -2.031 3.562", "Al 2.031 -0.952 -3.562", "Al 0.952 2.031 -3.562"]}, "B bound to a vacancy on the Al site": {"place in the crystal, Å": [0.956, -2.045, -2.4], "nearest atoms, from there": ["B 0.882 0.882 0", "Cu -0.883 1.934 1.169", "Cu -0.883 1.934 -1.169", "Cu 1.934 -0.883 -1.169", "Cu 1.934 -0.883 1.169", "Al -1.923 -1.923 0", "Al 1.106 1.106 2.376", "Al 1.106 1.106 -2.376", "Al -1.923 -0.023 2.425", "Al -0.023 -1.923 -2.425", "Al -1.923 -0.023 -2.425", "Al -0.023 -1.923 2.425", "Al 1.079 -2.984 0", "Al -2.984 1.079 0", "Al 3.067 1.114 0", "Al 1.114 3.067 0", "Cu -0.943 2.031 -3.586", "Cu 2.031 -0.943 -3.586", "Cu -0.943 2.031 3.586", "Cu 2.031 -0.943 3.586", "Cu -0.97 -3.951 1.2", "Cu -0.97 -3.951 -1.2", "Cu -3.951 -0.97 1.2", "Cu -3.951 -0.97 -1.2", "Al 4.041 -1.874 0", "Al -1.874 4.041 0"]}}, "run_times": ["r²SCAN relaxation of the perfect crystal in our DFT code (6 atoms): 16 s on 8 vCPUs (AMD EPYC).", "r²SCAN relaxations from several starts, without symmetry, in our DFT code, 3 runs (96 to 97 atoms): 1,135 to 3,721 s each on 16 vCPUs (AMD EPYC, Intel Xeon 6975P-C).", "r²SCAN search for lower electronic states in our DFT code, 3 runs (96 to 97 atoms): 298 to 432 s each on 16 vCPUs (AMD EPYC, AMD EPYC 9R45, Intel Xeon 6975P-C).", "PBEsol stresses of the perfect crystal, for its volume, in our DFT code (6 atoms): 25 s on 8 vCPUs (AMD EPYC).", "PBEsol search for lower electronic states in our DFT code, 3 runs (96 to 97 atoms): 113 to 216 s each on 16 vCPUs (AMD EPYC, Intel Xeon).", "RPBE stresses of the perfect crystal, for its volume, in our DFT code (6 atoms): 25 s on 8 vCPUs (AMD EPYC).", "RPBE search for lower electronic states in our DFT code, 3 runs (96 to 97 atoms): 123 to 292 s each on 16 vCPUs (AMD EPYC, Intel Xeon, Intel Xeon 6975P-C).", "r²SCAN relaxation in our DFT code, 4 runs (192 to 193 atoms): 221 to 1,009 s each on 16 vCPUs (Intel Xeon, Intel Xeon 6975P-C, Intel Xeon Platinum 8259CL, Intel Xeon Platinum 8488C).", "r²SCAN residual resistivity in our DFT code, 8 runs (96 to 193 atoms): 77 to 950 s each on 16 vCPUs (AMD EPYC, Intel Xeon, Intel Xeon 6975P-C, Intel Xeon Platinum 8488C).", "PBEsol residual resistivity in our DFT code, 3 runs (192 to 193 atoms): 173 to 535 s each on 16 vCPUs (AMD EPYC, Intel Xeon 6975P-C, Intel Xeon Platinum 8375C).", "RPBE residual resistivity in our DFT code, 3 runs (192 to 193 atoms): 277 to 578 s each on 16 vCPUs (Intel Xeon, Intel Xeon 6975P-C).", "LAK stresses of the perfect crystal, for its volume, in our DFT code (6 atoms): 29 s on 8 vCPUs (AMD EPYC).", "LAK residual resistivity in our DFT code, 3 runs (192 to 193 atoms): 196 to 664 s each on 16 vCPUs (AMD EPYC, Intel Xeon).", "r²SCAN single point on the perfect supercell in our DFT code, 2 runs (96 to 192 atoms): 13 to 20 s each on 16 vCPUs (AMD EPYC).", "PBEsol single point on the perfect supercell in our DFT code (192 atoms): 22 s on 16 vCPUs (AMD EPYC).", "RPBE single point on the perfect supercell in our DFT code (192 atoms): 16 s on 16 vCPUs (AMD EPYC).", "r²SCAN stresses of the perfect crystal, for its volume, in our DFT code (6 atoms): 40 s on 8 vCPUs (AMD EPYC)."]}